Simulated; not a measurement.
{"formula": "SiSF2", "space_group": "Pnna", "property": "relaxed structure and formation energy", "method": {"name": "r²SCAN+rVV10", "program": "dft", "known_error": "On crystals of molecules or chains in our tests, it missed measured formation enthalpies by 0.07 eV per atom and volumes by 3% on average; but in 131 F-rich crystals, r²SCAN+rVV10, mostly without a U, made every volume smaller than the measured one, by 6% on average. Its competing phases and elements may have used any of our builds. Put on one zero, their energies agreed within 0.13 meV per atom in nine of ten, but about one magnetic run in fifty ended in another state."}, "notes": ["The hull is built from a list of measured and predicted phases of these elements, in the same method. Most of those were relaxed by a learned potential and then loosely by DFT, which in a few left the potential's cell as it was.", "Our list of phases has no other structure of this formula, so none was compared.", "The gap of a halide in r²SCAN+rVV10 is typically 25 to 35% too narrow, by our tests."], "values": {"formation_energy_eV_per_atom": -2.363, "energy_above_hull_meV_per_atom": 44, "cohesive_energy_eV_per_atom": 4.78, "band_gap_eV": 4.55, "gap_is_direct": true, "least_direct_gap_eV": 4.55, "density_g_per_cm3": 2.22, "volume_Å3_per_atom": 18.33, "magnetic_order": "none", "dimensions_of_bonding": 1, "is_polar": false, "nearest_neighbours_Å": {"Si–F": 1.58, "Si–S": 2.12}, "neighbours": {"Si": "2 F at 1.58 Å (109° apart) and 2 S at 2.12 Å [SiF₂S₂ tetrahedron, angles 106 to 116°]", "S": "2 Si at 2.12 Å (99° apart)", "F": "1 Si at 1.58 Å"}, "shortest_distances_of_other_pairs_Å": {"Si–Si": 3.23}, "lowest_mixture_of_other_formulas": [{"formula": "SiF4", "space_group": "I-43m", "share_of_atoms": 0.625, "formation_energy_eV_per_atom": -3.401, "structure_is_from": "the Materials Project"}, {"formula": "SiS2", "space_group": "P2_1/c", "share_of_atoms": 0.375, "formation_energy_eV_per_atom": -0.753, "structure_is_from": "the Materials Project"}], "energy_above_that_mixture_meV_per_atom": 44}, "structure": {"cell": {"a": 5.576, "b": 4.637, "c": 11.342}, "sites": [["Si", "4c", 0.25, 0, 0.151], ["S", "4d", 0.0044, 0.25, 0.25], ["F", "8e", 0.0916, 0.7005, 0.4297]], "relaxed_in": "r²SCAN+rVV10", "before_relaxation": {"source": "a calculated one from the Alexandria database", "space_group": "Pnna", "cell": {"a": 5.806, "b": 4.96, "c": 12.535}, "sites": [["Si", "4c", 0.25, 0, 0.1626], ["S", "4d", 0.02, 0.25, 0.25], ["F", "8e", 0.0827, 0.6749, 0.4114]]}}, "notes_on_the_results": {"notes": ["DFT reaches this structure both by itself and after a learned potential has taken the relaxation's first steps. No distortion of lower symmetry was looked for, except any that an order of spins or orbitals brings, so the crystal may be unstable against one.", "Through its 2 S and 2 F, Si shares corners with 2 Si (Si–S–Si 99°).", "The strongest bonds, judged by their lengths, form chains, and the shortest contact between those is F–F at 2.65 Å.", "The formation energy is relative to diamond Si, orthorhombic S₈ and F₂ molecules.", "The SiS₂ in the mixture lies 7 meV per atom below a measured form, which is in space group Ibam (COD 1010272).", "No moments survive from a start with parallel spins.", "The band gap is direct, at Γ."]}, "run_times": {"relaxation_and_ground_state": ["The learned potential PET-MAD, first guess at the structure, which DFT may not use (16 atoms): 16 s on 4 vCPUs (AMD EPYC).", "r²SCAN+rVV10 single point, 2 runs (16 atoms, spin-polarised): 19 s (36 k-points) and 21 s (24 k-points) on 4 vCPUs (AMD EPYC).", "r²SCAN+rVV10 relaxation, 2 runs (16 atoms): 9 s (144 k-points, 2 steps) and 15 s (36 k-points, 11 steps) on 16 vCPUs (AMD EPYC).", "r²SCAN+rVV10 relaxation, 2 runs (16 atoms): 18 s (24 k-points, 6 steps) and 19 s (18 k-points, 8 steps) on 4 vCPUs (AMD EPYC).", "r²SCAN+rVV10 single point with band energies (16 atoms, 40 k-points, bands at 72 k-points): 9 s on 16 vCPUs (AMD EPYC).", "r²SCAN+rVV10 single point with band energies (16 atoms, 40 k-points, bands at 4 k-points): 10 s on 4 vCPUs (AMD EPYC).", "Together these used 16 vCPU-minutes."]}}